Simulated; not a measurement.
{"fragment": "Rh(C2H4)2(acac)", "formula": "RhC9H15O2", "covered_by": "H*, 16 in the cell, or 10.2 a nm²", "abbreviations": {"acac": "acetylacetonate, C5H7O2"}, "face": "Rh(111)", "about": "Part of a network of reactions for the thermal atomic layer deposition of Rh on itself. The slab was cut from the crystal at rev-vdW-DF2's lattice (a = 3.811 Å), and is 6.6 Å thick, with its lowest 50% of atoms held. In rev-vdW-DF2's tests of this slab with Cl, CO and an adatom, a finer k-mesh than the energies' moved an energy of adsorption by up to 0.01 eV (0.6%), a wider cell (where the site was the same) by 0.04 eV (2.1%), and more held layers by 0.06 eV (3.0%), where the percentages are of those energies' mean size. The clean slab has no moment in rev-vdW-DF2, but r²SCAN+rVV10 has a magnetic state that is 3 meV an atom lower, which isn't used.", "method": "Plane-wave PAW DFT in our DFT code. rev-vdW-DF2 made the structures and vibrations, from starts that learned potentials proposed, and r²SCAN+rVV10, optB88-vdW and RPBE are single points on those structures. optB88-vdW is close kin to rev-vdW-DF2, so their agreement shows little. RPBE has no dispersion, so it binds large fragments too weakly, to the slab and to each other. A star marks what is adsorbed. Energies are electronic, with no zero-point energy unless they say so. PET-MAD ran with D3 dispersion. The slab is Rh100, with its lowest 50 atoms held, in a cell of 1.57 nm² by 27.5 Å, with a dipole correction. Its k-mesh is 2×2 shifted for structures and 3×3 for energies, which are extrapolated from a Gaussian smearing of 0.2 eV. Each energy had a search for lower electronic states. rev-vdW-DF2's also tested for a magnet, and the other methods have spin only where it found one. In a bond or a structure the slab's atoms are marked (s) and the layer's (l), and z is from the slab's highest atom under the layer alone. Atoms count as bonded within 1.22 times the sum of their covalent radii plus 0.1 Å, and hollows of different stacking aren't told apart. Wavenumbers are with the slab held still, so by the reduced mass the stretch of a bond to one of its atoms is too low, by up to about half where that atom is much the lighter. The layer is held still too, so the stretch of a heavy atom's bond to one of its light atoms can be several times too low. The layer's copies are spectators, and whatever the equation names is added to them. Every structure has that same count, which stay whole on the slab but are arranged anew, and its energy is taken against the layer alone, as its own search arranged it, which needn't be the lowest way. What is added can squeeze the spectators into the rest of a small cell, which can cost more than on a wide face at this coverage. Only a metal atom that is added, bare or in a complex, may bond to spectators, and not if one of its ligands is their like. Any other bond to one counts as another species, and so as another step. Whether such a layer would form, or last at a process's temperature, isn't tested here.", "the_layer_alone_in_rev-vdW-DF2": {"copies_by_their_bonds": {"H to 3 Rh": 16}}, "known_errors": ["Against 9 binding energies of H, O and small molecules on Ru, Rh and Ir, derived from measurements, the mean absolute error was 0.33 eV (29% of the mean size) in rev-vdW-DF2, 0.49 (43%) in r²SCAN+rVV10, 0.33 (29%) in optB88-vdW and 0.29 (25%) in RPBE. In rev-vdW-DF2, all of them were too strong. RPBE's error is mostly that of NH₃ and two alkanes, which it binds too weakly or not at all. In rev-vdW-DF2, 7 differences between them of over 0.2 eV (0.61 on average) were 25% off, and 100% had the right sign. So rev-vdW-DF2 missed our pass mark (0.2 eV and 25%, with differences under 50% off and 85% right in sign). Trends between faces are barely tested. No measured case had a halogen, a precursor or a large ligand, or was on Mo or a compound.", "In all 26 whole reactions that were checked against tabulated enthalpies (of metal halides, carbonyls and RuO₄), all four methods put the way from the gaseous precursor to the film too far uphill, by a mean 1.6 to 1.9 eV a molecule (47% to 57% of the mean size). Their spread doesn't show this error, and how it's shared among the steps is unknown.", "That check is of clean faces. Among spectators only two values were checked, water's binding among O on Ru and CO's barrier to burning among O on Rh (with 0.44 of a layer, against the measured 0.5), and the mean absolute error was 0.18 eV (20% of the mean size) in rev-vdW-DF2, 0.33 (37%) in r²SCAN+rVV10, 0.18 (21%) in optB88-vdW and 0.27 (30%) in RPBE. These are too few for a pass.", "A lower arrangement may exist. A fragment that is no step's reactant has seldom had such a start.", "Of 161 random states and tops on covered faces, a search twice as long from another seed found one lower by over 0.1 eV for 29 (18%), by 1.12 eV at most, and only a higher one for 25. It found one for 1 of the 2 that had none.", "In 14 random cases with no spin in the narrower cells, VASP's r²SCAN+rVV10 gave the saddles' heights over their two ends within 0.008 eV of this program's on average (1.0% of their mean size), and 0.04 eV at worst."], "search": "The learned potential PET-MAD relaxed 56 starts, and then 48 changes to the lowest. The starts brought the free molecule down onto the layer or into a hole in it, or took its poses from the clean face, so a lower form may lie behind a barrier. Another learned potential relaxed the lowest again. DFT relaxed 5 of the proposed structures.", "reaction": "Rh(C2H4)2(acac)(g) → Rh(C2H4)2(acac)*", "its_energy_eV": {"covered": {"rev-vdW-DF2": -2.12, "r²SCAN+rVV10": -2.75, "optB88-vdW": -2.17, "RPBE": 0.84, "range": "3.59 eV, 182% of their mean size (0.63 eV without RPBE)", "signs": "differ, but only by RPBE's"}, "clean": {"rev-vdW-DF2": -2.46, "r²SCAN+rVV10": -3.12, "optB88-vdW": -2.48, "RPBE": 0.47}}, "rise_from_the_clean_face_eV": {"rev-vdW-DF2": 0.35, "r²SCAN+rVV10": 0.37, "optB88-vdW": 0.31, "RPBE": 0.37, "range": "0.06 eV, 17% of their mean size (0.06 eV without RPBE)", "signs": "agree"}, "entrance": "PET-MAD pressed the molecule through the layer onto the slab and lifted it off in several ways, and DFT relaxed only the highest point of the lowest one or two, with the height of its centre held and springs that keep its bonds from stretching far, which can raise it. A point whose layer then moved by over 0.8 Å is passed over, so the easiest way in may be lower. It lay 2.9 Å from the slab, and at -1.01 eV against the free molecule in rev-vdW-DF2. So no clear barrier over the gas was seen, but the potential may hide one further in. The layer moved by up to 0.3 Å in that relaxation, so a point further in may lie higher.", "in_rev-vdW-DF2": {"bonded": "Rh to 2 Rh; C to 1 Rh (×3); O to 1 Rh (×2)", "bonded_on_the_clean_face": "Rh to 2 Rh; C to 1 Rh (×3); O to 1 Rh (×2)", "bonds_to_the_slab_Å": {"Rh1–Rh(s)": [3.07, 3.13], "C18–Rh(s)": [2.22], "O19–Rh(s)": [2.15], "C20–Rh(s)": [2.17], "C22–Rh(s)": [2.17], "O27–Rh(s)": [2.09]}, "own_bonds_Å": {"Rh1–C2": 2.11, "Rh1–C5": 2.14, "C2–C5": 1.4, "Rh1–C8": 2.13, "Rh1–C11": 2.15, "C8–C11": 1.4, "C14–C18": 1.51, "Rh1–O19": 2.09, "C18–O19": 1.37, "C18–C20": 1.44, "C20–C22": 1.47, "C22–C23": 1.52, "Rh1–O27": 2.1, "C22–O27": 1.39}, "bader_charge_e": -0.31, "bader_charges_e": {"Rh1": 0.67, "C2": -0.07, "C5": -0.09, "C8": -0.07, "C11": -0.09, "C14": 0.03, "C18": 0.51, "O19": -1.02, "C20": -0.09, "C22": 0.46, "C23": 0.03, "O27": -0.99}, "work_function_eV": {"the_layer_alone": 5.46, "with_it": 4.44}, "wavenumbers_cm-1": "47 62 81 87 101 118 128 148 178 182 198 207 239 252 258 271 287 297 347 381 386 402 418 430 456 483 498 526 564 649 675 709 795 800 801 827 883 896 909 933 934 959 960 982 990 995 1004 1055 1145 1178 1182 1193 1217 1227 1247 1342 1344 1391 1403 1405 1414 1419 1419 1427 1480 1492 2906 2907 2957 2972 2993 2998 3014 3022 3027 3032 3038 3066 3083 3104 3111", "to_the_nearest_spectators_Å": ["H17–H(l) 2.30", "H6–H(l) 2.45", "H26–H(l) 2.55"], "structure_Å": "Rh1 0.00 0.00 2.73; C2 1.08 0.95 4.28; H3 1.26 0.30 5.13; H4 0.53 1.87 4.51; C5 1.90 0.89 3.14; H6 2.00 1.76 2.49; H7 2.73 0.18 3.09; C8 -0.22 -1.65 4.05; H9 -0.05 -1.36 5.09; H10 -1.21 -2.08 3.84; C11 0.84 -1.92 3.18; H12 0.70 -2.61 2.34; H13 1.88 -1.83 3.51; C14 -2.04 3.57 2.89; H15 -1.86 3.37 3.96; H16 -3.05 4.00 2.77; H17 -1.30 4.31 2.55; C18 -1.89 2.27 2.14; O19 -0.57 1.89 2.06; C20 -3.02 1.38 2.10; H21 -3.93 1.82 2.51; C22 -3.04 -0.09 2.07; C23 -3.87 -0.76 3.14; H24 -3.38 -0.62 4.12; H25 -4.88 -0.33 3.19; H26 -3.95 -1.84 2.95; O27 -1.80 -0.71 1.92; Rh(s) -1.32 -0.37 -0.08; Rh(s) 1.33 -0.30 -0.02; Rh(s) -2.68 2.07 0.08; Rh(s) -0.01 2.01 -0.01; Rh(s) -3.95 -0.29 0.11; H(l) -1.34 5.94 0.93; H(l) 2.66 3.54 0.94; H(l) -4.03 -3.42 0.95"}, "doubts": ["Some of these results are doubtful; see the notes after them."], "notes_on_the_results": {"doubts": ["On PET-MAD 12 of 112 starts of Rh(C2H4)2(acac)* on the clean face broke up, so it may split as it lands. Its state is only the lowest that stayed whole."]}, "run_times": ["a search for a fragment's layers with the learned potential PET-MAD (137 atoms): 1,607 s on 16 vCPUs (AMD EPYC).", "anneals by molecular dynamics, and relaxations with a learned potential, and not DFT (116 atoms): 69 s on one shared H100.", "relaxations with a learned potential, and not DFT, 2 runs (116 to 143 atoms): 1 to 2 s each on one shared H100.", "rev-vdW-DF2 relaxation of a slab in our DFT code, 9 runs (116 to 143 atoms): 57 to 1,469 s each on 16 vCPUs (AMD EPYC, Intel Xeon).", "rev-vdW-DF2 single point on a slab in our DFT code, with a search for lower electronic states, 6 runs (116 to 143 atoms): 74 to 4,390 s each on 16 vCPUs (AMD EPYC, Intel Xeon).", "a search for a fragment's poses with the learned potential PET-MAD (127 atoms): 2,050 s on 16 vCPUs (AMD EPYC).", "a search for a fragment's poses among spectators with the learned potential PET-MAD (143 atoms): 2,295 s on 16 vCPUs (Intel Xeon).", "r²SCAN+rVV10 single point on a slab in our DFT code, with a search for lower electronic states, 3 runs (116 to 143 atoms): 418 to 727 s each on 16 vCPUs (AMD EPYC, Intel Xeon).", "optB88-vdW single point on a slab in our DFT code, with a search for lower electronic states, 3 runs (116 to 143 atoms): 119 to 328 s each on 16 vCPUs (AMD EPYC, Intel Xeon).", "RPBE single point on a slab in our DFT code, with a search for lower electronic states, 3 runs (116 to 143 atoms): 106 to 215 s each on 16 vCPUs (AMD EPYC, Intel Xeon).", "rev-vdW-DF2 force constants of an adsorbate by finite differences in our DFT code, 5 runs (143 atoms): 1,283 to 2,501 s each on 16 vCPUs (AMD EPYC, Intel Xeon).", "rev-vdW-DF2 relaxation with a molecule's height held in our DFT code, with the learned potential PET-MAD choosing the steps, 2 runs (143 atoms): 787 to 1,610 s each on 16 vCPUs (AMD EPYC, Intel Xeon)."]}